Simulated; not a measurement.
{"formula": "Cs2La2Te3S", "space_group": "P3m1", "property": "refractive index and optical absorption", "method": {"name": "r²SCAN+rVV10 by independent particles, moved to HSE06's gap, without excitons, local fields, phonons or spin–orbit coupling", "program": "dft", "known_error": "In our tests on 54 crystals with direct gaps over 1.2 eV, it missed the refractive index measured below the gap by 3% on average, while Abbe numbers were about a quarter too high, and absorption near the edge was often only half the measured."}, "notes": ["If p, d or f levels of Te form a band edge, spin–orbit coupling mixes them, which can shrink the spread between polarisations. r²SCAN+rVV10 misplaces the f levels of La, so the transitions from or to them are unreliable.", "The onsets share the error of HSE06's gap. In our tests on 150 semiconductors to which it gave 1 to 4 eV, HSE06 missed the measured gap by 0.3 eV on average, and was up to about 1 eV too narrow in ionic ones.", "The remaining notes are on the crystal's structure and ground state.", "The gap in r²SCAN+rVV10 is typically 20 to 30% too narrow, by our tests.", "With spin–orbit coupling a gap in r²SCAN+rVV10 is usually too narrow, so it needn't be nearer the real one than the gap without."], "caution": "Some of these results are doubtful; see the notes after them.", "values": {"refractive_index_at_long_wavelengths": 2.37, "electronic_permittivity": 5.62, "refractive_index_at_589_nm": 2.62, "refractive_index_at_589_nm_by_polarisation": {"across c": 2.68, "along c": 2.51}, "birefringence_at_long_wavelengths": 0.09, "birefringence_at_589_nm": 0.17, "abbe_number": null, "onset_of_direct_absorption_at_1_per_μm_eV": 2.64, "onset_above_band_gap_eV": 0.51, "onset_of_direct_absorption_at_10_per_μm_eV": 2.9, "direct_absorption_at_589_nm_per_μm": 0, "efficiency_of_an_ideal_solar_cell_0.5_μm_thick_by_direct_absorption_percent": 7.5}, "structure": {"cell": {"a": 4.597, "c": 17.371}, "sites": [["Cs", "1a", 0, 0, 0], ["Cs", "1b", "1/3", "2/3", 0.4794], ["La", "1c", "2/3", "1/3", 0.219], ["La", "1c", "2/3", "1/3", 0.7403], ["Te", "1a", 0, 0, 0.3255], ["Te", "1a", 0, 0, 0.6357], ["Te", "1b", "1/3", "2/3", 0.8459], ["S", "1b", "1/3", "2/3", 0.1413]], "relaxed_in": "r²SCAN+rVV10", "starting_structure": "a calculated one from the Open Quantum Materials Database"}, "ground_state": {"method": "r²SCAN+rVV10", "program": "dft", "energy_above_hull_meV_per_atom": 21, "magnetic_order": "none"}, "notes_on_the_results": {"notes": ["Every transition is moved up by 0.39 eV, which makes the least direct gap 2.64 eV, as in HSE06. The band gap in HSE06 is 2.13 eV, and without phonons nothing is absorbed between the two.", "The transition across r²SCAN+rVV10's least direct gap, at M, is allowed: its Kane energy 2|p|²/m is 1.41 eV, as a mean over polarisations (2.1 across c and 0.00 along c).", "Some polarisation reaches 1 per μm at 2.64 eV, and at 2.89 eV all of them do, a spread of 0.24 eV. By axis, it is first reached at 2.64 eV across c and 2.89 eV along c.", "Up to 10 eV, the mean ε₂, smoothed by 0.1 eV, has peaks of 5.8 at 3.3 eV, 6.2 at 4.0 eV and 9.1 at 6.2 eV.", "The mean index rises by 0.3329 from 656 to 486 nm, for an Abbe number of 4.9, which doesn't count, since the crystal absorbs at or near those wavelengths.", "Sunlight (AM1.5G) offers 11.8 mA/cm² above the band gap of 2.13 eV, of which a film 500 nm thick on a mirror, with no reflection at its front, absorbs 4.5 by direct transitions. With only the radiative loss of a perfect absorber with that gap, a film's efficiency would be 7.5%. With so indirect a gap a real film also absorbs with a phonon's help, as silicon does, and could be far more efficient.", "Spin–orbit coupling, which is left out, narrows the least direct gap by 0.16 eV, and may move the onsets by as much."]}, "run_times": {"this_property": ["HSE06 single point with band energies (8 atoms, 36 k-points, bands at 2 k-points): 26 s on 16 vCPUs (Intel Xeon).", "r²SCAN+rVV10 single point with independent-particle optics (8 atoms, 72 k-points, 125 bands, k·p interpolation between the k-points): 83 s on 4 vCPUs (Intel Xeon).", "r²SCAN+rVV10 single point with independent-particle optics (8 atoms, 72 k-points, 1 k-point for the optics, 42 empty bands): 48 s on 4 vCPUs (Intel Xeon).", "Together these used 16 vCPU-minutes."]}}